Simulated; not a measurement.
{"formula": "Cu2MgSnS4", "space_group": "I-42m", "property": "surface energy and band edges", "of": {"face": "(0 0 1)", "termination": "half a plane of Cu, with 2 S at 1.23 Å beneath it as cut"}, "method": {"name": "r²SCAN on a slab, with HSE06 for the band edges that are marked so", "program": "dft", "known_error": "In our tests on ten faces, ionisation energies were on average 0.4 eV off in HSE06 and 0.8 in r²SCAN, and up to 1.1 and 1.7 too low (MgO), and seven faces' affinities 0.3 and 0.4 eV off on average, and up to 0.9 and 1.2; the surface energy is untested."}, "notes": ["The cut leaves half of one plane on each side, and a face that ends in a whole plane can have very different values.", "The cut breaks 13.1 Cu–S (2.31 Å) bonds per nm², for the two new faces together.", "The slab is bare and stoichiometric. A learned potential (PET-OMat) chose its cut and starting positions, from which r²SCAN relaxed it, with its middle held. A reconstruction may have been missed.", "The values leave out spin–orbit coupling.", "The remaining notes are on the crystal's structure and ground state.", "r²SCAN puts Cu's and Ag's filled d levels too high, so such a compound's gap is typically 0.6 to 1.1 eV too narrow, and can close."], "caution": "Some of these results are doubtful; see the notes after them.", "values": {"surface_energy_J_per_m2": 0.36, "ionisation_energy_eV": 5.03, "electron_affinity_eV": 4.41, "ionisation_energy_hse06_eV": 5.64, "electron_affinity_hse06_eV": 4.15, "gap_at_face_eV": 0.62, "tensile_surface_stress_averaged_over_directions_N_per_m": -0.1, "outer_atoms_move_out_from_slab_middle_A": {"Cu": -1.04}}, "structure": {"cell": {"a": 5.523, "c": 10.813}, "sites": [["Cu", "4d", 0, 0.5, 0.25], ["Mg", "2a", 0, 0, 0], ["Sn", "2b", 0, 0, 0.5], ["S", "8i", 0.2484, 0.2484, 0.3641]], "relaxed_in": "r²SCAN", "starting_structure": "a calculated one, made by putting other elements into a structure from the Materials Project or the Crystallography Open Database and relaxing it with the learned potential PET-OMat", "slab": {"atoms": 32, "thickness_A": 21.6, "surface_cell": {"a": 5.52, "b": 5.52, "gamma": 90.0}}}, "ground_state": {"method": "r²SCAN", "program": "dft", "energy_above_hull_meV_per_atom": 19, "magnetic_order": "none"}, "notes_on_the_results": {"notes": ["Relaxing moves Cu atoms by up to 1.0 Å, so the values are of a face that has rearranged, and may no longer end as it was cut."]}, "run_times": {"this_property": ["The learned potential PET-OMat, first guess at the structure, which DFT may not use (8 atoms): 12 s on 4 vCPUs (AMD EPYC).", "The learned potential PET-OMat, screening and relaxations of candidate slabs, 3 runs (at most 128 atoms): from 72 s (1 face) to 4.6 min (13 faces) on 16 vCPUs (AMD EPYC), summing to 7.1 min.", "r²SCAN relaxation in a fixed cell, 4 runs (cell with vacuum): from 21 s (32 atoms, 16 k-points, 2 steps) to 2.2 min (48 atoms, 8 k-points, 12 steps) on 16 vCPUs (AMD EPYC), summing to 5.0 min.", "r²SCAN single point, 6 runs: from 23 s (24 atoms, 9 k-points, cell with vacuum) to 83 s (8 atoms, 1,323 k-points) on 4 vCPUs (AMD EPYC), summing to 4.4 min.", "r²SCAN single point, 6 runs (cell with vacuum): from 28 s (32 atoms, 36 k-points) to 2.9 min (48 atoms, 63 k-points) on 16 vCPUs (AMD EPYC), summing to 7.0 min.", "r²SCAN single point with band energies, 2 runs (cell with vacuum): 51 s (32 atoms, 36 k-points, bands at 28 k-points) and 3.6 min (72 atoms, 12 k-points, bands at 18 k-points) on 16 vCPUs (AMD EPYC).", "r²SCAN single point with band energies, 2 runs (8 atoms, bands at 1 k-point): 9 s (5×5×5 k-mesh) and 11 s (147 k-points) on 4 vCPUs (AMD EPYC).", "HSE06 single point with band energies (8 atoms, 5×5×5 k-mesh, bands at 1 k-point): 45 s on 16 vCPUs (Intel Xeon Platinum 8259CL).", "HSE06 single point, 2 runs (cell with vacuum): 4.1 min (24 atoms, 9 k-points) and 3.2 h (48 atoms, 6 k-points) on 16 vCPUs (AMD EPYC).", "Together these used 59 vCPU-hours.", "These runs were for 3 cuts of its faces together."]}}